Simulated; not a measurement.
{"formula": "Ca2AuP", "space_group": "Amm2", "property": "band gap", "method": {"name": "HSE06, without phonons or spin–orbit coupling, but for the values that name the coupling", "program": "dft", "known_error": "In our tests HSE06 closed several narrow gaps, of up to 0.3 eV, and an optical one of 0.75 eV. A zero can also be false where the real crystal has a lower symmetry."}, "caution": "The crystal's structure or ground state is in some doubt; see the notes after the results.", "structure": {"cell": {"a": 4.292, "b": 4.029, "c": 10.907}, "sites": [["Ca", "2a", 0, 0, 0], ["Ca", "2b", 0.5, 0, 0.278], ["Au", "2a", 0, 0, 0.7185], ["P", "2b", 0.5, 0, 0.5548]], "relaxed_in": "r²SCAN", "starting_structure": "a calculated one from the Alexandria database"}, "values": {"band_gap_eV": 0.0, "band_gap_with_spin_orbit_eV": 0.0}, "ground_state": {"method": "r²SCAN", "program": "dft", "energy_above_hull_meV_per_atom": 69, "band_gap_eV": 0.0, "band_gap_with_spin_orbit_eV": 0.0, "magnetic_order": "none"}, "notes_on_the_results": {"notes": ["The bands touch, cross or nearly do, so any gap is under 0.05 eV.", "The band edges aren't followed once the gap has closed, so how far the bands overlap or have crossed is unknown.", "When HSE06 is made self-consistent with spin–orbit coupling, any gap is still under 0.05 eV.", "The remaining notes are on the crystal's structure and ground state.", "Another structure of this formula, one from Alexandria in space group P2_1/m, lies 47 meV per atom below the crystal.", "The ground state's bands, in r²SCAN, touch or overlap only slightly, and that functional can close a real gap."]}, "run_times": {"this_property": ["HSE06 single point with band energies (4 atoms, 300 k-points, bands at 8 k-points): 22 s on 16 vCPUs (Intel Xeon).", "HSE06+SOC single point with band energies (4 atoms, 300 k-points, bands at 4 k-points): 3.4 min on 16 vCPUs (Intel Xeon).", "Together these used 60 vCPU-minutes."]}}